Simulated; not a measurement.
{"formula": "Fe2RhSe4", "space_group": "C2/m", "property": "electric field gradients and quadrupole couplings", "method": {"name": "r²SCAN+rVV10", "program": "dft", "known_error": "In our tests on 74 crystals, none a known magnet or with a U, 83 quadrupole couplings lay typically 10% from the measured ones, but small ones can be far off, and in four salts with nearly degenerate d orbitals Fe's Mössbauer splittings were mostly 1.6 to 3 times too large."}, "notes": ["The gradients are for atoms at rest. Vzz is the tensor's principal value of largest size. A site's number counts its element's sites in the structure's order.", "The gradients are those of the magnetic state, whose order, uneven filling of the orbitals or slight distortion can give a site a gradient or an asymmetry that the structure's symmetry forbids. Where it makes a site's atoms differ, the largest is given.", "The remaining notes are on the crystal's structure and ground state.", "Without a U, r²SCAN+rVV10 can turn an insulating sulfide or selenide with moments into a metal, as r²SCAN did GaV₄S₈ in our tests, though most such metals had no gap in HSE06 either.", "r²SCAN+rVV10 can give a metal moments that are too large, or that the real one lacks, and can choose the wrong order."], "caution": "Some of these results are doubtful; see the notes after them.", "structure": {"cell": {"a": 12.77, "b": 3.413, "c": 6.235, "beta": 89.66}, "sites": [["Fe", "4i", 0.2076, 0, 0.1423], ["Rh", "2a", 0, 0, 0], ["Se", "4i", 0.1641, 0, 0.7634], ["Se", "4i", 0.4278, 0, 0.74]], "relaxed_in": "r²SCAN+rVV10", "starting_structure": "a calculated one from the Alexandria database"}, "values": {"sites": {"Fe": {"Vzz_1e21_V_per_m2": 4.33, "asymmetry": 0.52, "Vzz_axis": "towards a neighbouring Se"}, "Rh": {"Vzz_1e21_V_per_m2": -2.17, "asymmetry": 0.72}, "Se1": {"Vzz_1e21_V_per_m2": 11.4, "asymmetry": 0.45}, "Se2": {"Vzz_1e21_V_per_m2": -10.7, "asymmetry": 0.59}}}, "ground_state": {"method": "r²SCAN+rVV10", "program": "dft", "energy_above_hull_meV_per_atom": 99, "magnetic_order": "antiferromagnetic"}, "notes_on_the_results": {"notes": ["By Löwdin's projections, Fe's d orbitals hold 6.58 electrons, and dxy + dx²−y² − (dxz + dyz)/2 − dz² is +0.25, with z along the axis of Vzz. These counts move charge from anions to cations, so they compare only between sites with like neighbours, and to about 0.03 electron. A positive imbalance makes Vzz more positive, but uneven p orbitals, which aren't counted, often outweigh it.", "At Rh, Se1 and Se2, a coarser mesh of k-points may change the gradient by up to a quarter, or by 0.04 × 10²¹ V/m² where it is small.", "The remaining notes are on the crystal's structure and ground state.", "In its magnetic order, a distortion strains the crystal by up to 1.0% and shifts atoms by up to 0.09 Å, which is averaged out in the structure that is given."]}, "run_times": {"this_property": ["r²SCAN+rVV10 single point with electric field gradients, 2 runs (14 atoms, spin-polarised): 2.2 min (336 k-points) and 4.4 min (700 k-points) on 16 vCPUs (AMD EPYC).", "r²SCAN+rVV10 single point (14 atoms, 336 k-points, spin-polarised): 4.3 min on 16 vCPUs (Intel Xeon).", "Together these used 2.9 vCPU-hours."]}}